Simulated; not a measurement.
{"material": "amorphous SiO₂/largely crystalline HfO₂ with an oxide layer of Nd, at 3.6×10¹⁴ cations/cm²", "family": "thinner and thicker dipole layers between amorphous silica and largely crystalline hafnia", "design": {"dopant": "Nd", "codopant": null, "share": 50, "cations": 4}, "added_cations_1e14_per_cm2": {"Nd": 3.63}, "method": "Learned potentials made this structure. NEP89 quenched the two films, and PET-MAD relaxed them, and then, with every mass set to 25 u, melted the middle of the stack at 5000 K, held it at 3200 K for 4.5 ps, cooled it to 1400 K in 9 ps and then to 100 K, and relaxed it. r²SCAN in our DFT code at 500 eV (PAW, Γ point, dipole correction) then relaxed it for up to 12 steps, towards 0.12 eV/Å. Atoms tagged 0 stayed where the potentials put them, and those tagged 2 moved as one body. The undoped stacks' and crystalline oxides' values were calculated beforehand in our DFT code, with the same PAW files. A threshold shift is the vacuum step of a blank, which is the same stack with a layer of HfO₂, less this stack's. The learned potential is poor for open 4f shells, so it melted La in place of Nd, and only the DFT relaxation tells the two apart. There Nd is trivalent, with its 4f electrons held in the core, so their levels are left out of the gap. The blank's layer has as many cations as this one. What HSE06 adds to the blank is taken from a blank with eight. No cell was tested for whether bonds still join the silica to the hafnia.", "check_against_measurements": "At this dose the method failed its check. With La, Al and Y, mean shifts from the blank were 0.165 V off, where predicting no shift gives 0.166, though the three came out in the measured order. From the stack with no layer, which wasn't the check's zero, they were 0.05 V off. The measured values were interpolated or scaled from other doses, and the other elements and quantities are unchecked at this one. No measured shift was compared for Nd.", "limits": "There is no silicon channel, gate metal or fixed charge, and the layer was put at the interface by hand. The potentials have no explicit long-range electrostatics. PET-MAD's energies favour large dipoles more than r²SCAN's do, so it probably exaggerates differences between layers. The slab's free faces can set its gap. The melt's height is fixed by an assumed volume for each oxide, which the added thickness mostly repeats.", "note": "This is one small glass. Its step scatters from glass to glass by 0.6 to 1.2 V, depending on the layer, so only the mean of many is a prediction. A state's shares are as our DFT code divides it among the atoms, and another division would give other shares.", "caution": "Some of these results are doubtful; see the notes after them.", "zero_of_the_shifts": "The blank only adds HfO₂ to HfO₂, which should shift nothing, yet its vacuum step lies 0.21 ± 0.05 V from that of the stack with no layer, for an unknown cause. So the zero of these shifts is unsure by about that much, and those from the blank were mostly more negative than the measured ones.", "threshold_shift_of_all_cells_V": {"mean": -0.3, "standard_error": 0.073, "cells": 127, "mean_from_the_stack_with_no_layer": -0.086}, "r2SCAN": {"vacuum_step_hafnia_less_silica_eV": -2.613, "slab_gap_eV": 3.286, "highest_filled_state_shares": {"O": 0.94, "Si": 0.04, "Hf": 0.0, "Nd": 0.02}, "lowest_empty_state_shares": {"O": 0.39, "Si": 0.0, "Hf": 0.61, "Nd": 0.0}, "threshold_shift_V": 1.285, "largest_force_left_eV_per_angstrom": 0.104, "dopants": {"Nd": {"effective_coordination_number": 4.79, "oxygen_bond_angstrom": 2.354, "share_of_its_oxygens_on_Si": 0.69, "share_of_its_oxygens_on_Hf": 0.38}}, "Si_O_Si_bridges": 42, "oxygens_on_one_Si": 12, "O_O_bonds": 0}, "structure_from_the_learned_potentials": {"cell_angstrom": [10.5, 10.5, 28.0], "elements": "O Si O O Si O O O Si O O O Si Si O O Si O O Si Si Si O O O O O O O Si Si O O Si O Si Si O Si O O O O O O O Si O O Si O Si O Si O Si O O O Si O O O Si O O Si Si O O O O O O Hf O O Hf O Hf O Hf O O Hf O O O O O O Hf O O Hf Hf O O Hf O Hf O O O O O O Hf Hf Hf O Hf O Hf Hf O Hf O O O O Hf O O O Hf Hf O O Hf O O O Hf O O Hf O O O Hf O O O Nd O O O Nd Nd O O O Nd", "tags": "1110100111100111100000000110110111001101000010001111101001101001000010112221222212112121221121211111221121111122211211221122122112221211122212211111111111", "positions_angstrom": [[0.558, 9.121, 12.336], [1.581, 7.913, 11.885], [5.92, 6.087, 9.201], [5.727, 4.44, 7.336], [4.628, 8.565, 11.504], [9.86, 3.636, 5.937], [4.069, 10.345, 7.675], [7.679, 7.569, 10.389], [2.434, 4.11, 15.501], [6.749, 3.709, 9.576], [8.447, 8.627, 12.947], [3.89, 1.062, 5.333], [5.192, 7.603, 6.121], [5.865, 1.011, 10.913], [0.837, 4.724, 10.106], [3.168, 5.848, 9.242], [1.541, 6.038, 9.372], [2.062, 2.992, 5.685], [9.553, 6.292, 6.095], [6.739, 4.906, 8.494], [4.602, 10.347, 6.13], [10.162, 10.208, 6.562], [0.714, 2.523, 7.873], [4.682, 3.587, 5.248], [3.867, 2.398, 7.591], [9.519, 0.568, 12.919], [2.716, 0.964, 12.508], [0.279, 1.008, 5.765], [8.837, 2.194, 9.063], [8.443, 8.598, 9.452], [3.622, 2.554, 5.972], [1.317, 7.335, 10.37], [4.898, 2.092, 11.638], [9.441, 9.607, 12.165], [6.201, 0.14, 6.298], [4.479, 6.776, 8.964], [0.464, 5.886, 14.02], [0.562, 1.926, 10.292], [4.22, 1.172, 8.617], [3.204, 1.112, 9.873], [7.399, 4.626, 5.36], [4.439, 8.884, 5.423], [8.222, 4.952, 7.808], [5.248, 6.187, 5.326], [5.687, 1.122, 9.298], [1.017, 6.368, 7.802], [5.783, 4.693, 5.744], [9.318, 7.638, 8.43], [8.553, 0.539, 16.906], [0.992, 3.35, 11.046], [5.402, 10.05, 11.496], [3.322, 1.868, 11.328], [3.067, 8.586, 12.034], [8.778, 4.847, 6.261], [7.356, 1.6, 11.191], [7.301, 9.563, 6.8], [8.658, 9.953, 6.021], [2.619, 3.305, 11.209], [8.891, 5.934, 17.31], [10.303, 7.266, 7.186], [8.641, 3.847, 11.271], [10.142, 0.188, 8.117], [4.367, 7.405, 7.491], [7.944, 2.852, 10.231], [7.586, 9.566, 8.403], [0.325, 8.695, 6.532], [10.347, 1.604, 8.884], [0.586, 2.57, 6.257], [0.409, 3.032, 12.535], [6.732, 8.081, 6.398], [9.219, 9.615, 10.524], [4.52, 8.011, 10.008], [8.818, 9.517, 20.737], [5.318, 6.794, 20.936], [1.819, 8.268, 22.322], [7.416, 8.486, 18.33], [3.56, 1.872, 22.746], [0.065, 0.432, 21.216], [5.312, 4.265, 20.74], [0.065, 5.681, 21.223], [3.95, 7.744, 15.39], [5.321, 8.267, 22.327], [2.983, 2.527, 18.648], [2.037, 0.01, 16.821], [7.066, 0.43, 21.223], [2.176, 7.598, 17.813], [7.064, 1.87, 22.751], [7.107, 2.901, 18.811], [0.068, 9.563, 22.689], [1.816, 6.794, 20.934], [6.946, 7.443, 15.48], [8.704, 4.153, 18.437], [1.815, 1.544, 20.93], [6.788, 4.58, 13.741], [8.812, 3.017, 22.327], [1.656, 9.501, 18.465], [5.316, 0.168, 16.952], [5.055, 7.702, 17.908], [5.916, 3.961, 15.336], [6.443, 2.041, 15.058], [1.813, 3.016, 22.323], [7.072, 9.564, 22.699], [3.62, 5.245, 19.002], [2.484, 2.499, 15.722], [3.568, 7.124, 22.746], [5.559, 5.385, 16.964], [5.055, 2.818, 17.142], [5.38, 4.159, 18.672], [6.96, 1.704, 17.056], [3.724, 6.562, 16.862], [0.065, 1.869, 22.747], [3.566, 5.681, 21.221], [8.817, 6.794, 20.935], [3.505, 1.33, 17.212], [1.646, 3.977, 18.717], [8.815, 1.547, 20.934], [0.301, 6.721, 17.32], [10.272, 8.538, 17.9], [3.57, 9.566, 22.698], [0.07, 7.121, 22.75], [10.407, 3.148, 18.248], [8.866, 9.94, 18.503], [5.324, 9.514, 20.741], [5.316, 1.543, 20.937], [6.984, 5.478, 19.083], [8.819, 8.268, 22.324], [7.066, 5.679, 21.224], [0.24, 5.578, 19.076], [9.511, 5.432, 13.526], [3.566, 0.43, 21.22], [7.056, 4.312, 22.701], [1.822, 9.515, 20.736], [3.586, 10.386, 18.962], [5.312, 3.018, 22.326], [7.013, 0.331, 19.087], [0.146, 0.228, 19.131], [5.497, 9.491, 18.635], [8.807, 4.266, 20.743], [7.07, 7.12, 22.752], [1.813, 4.265, 20.74], [7.059, 6.816, 17.323], [0.058, 4.312, 22.697], [3.561, 4.315, 22.698], [7.719, 3.642, 16.547], [1.068, 1.023, 13.805], [1.98, 4.99, 16.892], [5.47, 7.758, 12.618], [0.432, 6.794, 15.369], [8.603, 3.093, 13.368], [7.627, 6.556, 12.377], [1.304, 4.52, 14.452], [1.35, 6.664, 12.893], [3.901, 4.725, 15.234], [5.646, 8.941, 14.642]]}, "structure_after_r2SCAN": {"cell_angstrom": [10.5, 10.5, 28.0], "elements": "O Si O O Si O O O Si O O O Si Si O O Si O O Si Si Si O O O O O O O Si Si O O Si O Si Si O Si O O O O O O O Si O O Si O Si O Si O Si O O O Si O O O Si O O Si Si O O O O O O Hf O O Hf O Hf O Hf O O Hf O O O O O O Hf O O Hf Hf O O Hf O Hf O O O O O O Hf Hf Hf O Hf O Hf Hf O Hf O O O O Hf O O O Hf Hf O O Hf O O O Hf O O Hf O O O Hf O O O Nd O O O Nd Nd O O O Nd", "tags": "1110100111100111100000000110110111001101000010001111101001101001000010112221222212112121221121211111221121111122211211221122122112221211122212211111111111", "positions_angstrom": [[0.518, 9.178, 12.262], [1.612, 8.097, 11.664], [5.922, 6.089, 9.201], [5.727, 4.44, 7.336], [4.649, 8.662, 11.398], [9.86, 3.636, 5.937], [4.069, 10.345, 7.675], [7.744, 7.61, 10.404], [2.667, 4.349, 15.027], [6.786, 3.741, 9.609], [8.302, 8.994, 12.908], [3.89, 1.062, 5.333], [5.192, 7.603, 6.121], [5.897, 1.117, 10.887], [0.854, 4.818, 10.15], [3.168, 5.886, 9.294], [1.542, 6.101, 9.357], [2.062, 2.992, 5.685], [9.553, 6.292, 6.095], [6.739, 4.906, 8.494], [4.602, 10.347, 6.13], [10.162, 10.208, 6.562], [0.714, 2.523, 7.873], [4.682, 3.587, 5.248], [3.867, 2.398, 7.591], [9.609, 0.735, 12.867], [2.795, 1.004, 12.537], [0.279, 1.008, 5.765], [8.809, 2.139, 8.955], [8.47, 8.632, 9.434], [3.622, 2.554, 5.972], [1.3, 7.525, 10.169], [4.909, 2.17, 11.615], [9.45, 9.8, 12.098], [6.201, 0.14, 6.298], [4.479, 6.776, 8.964], [0.598, 6.051, 13.663], [0.534, 1.964, 10.294], [4.22, 1.172, 8.617], [3.226, 1.102, 9.891], [7.399, 4.626, 5.36], [4.439, 8.884, 5.423], [8.222, 4.952, 7.808], [5.248, 6.187, 5.326], [5.7, 1.168, 9.281], [1.017, 6.368, 7.802], [5.783, 4.693, 5.744], [9.318, 7.638, 8.43], [8.903, 0.78, 16.349], [0.97, 3.398, 11.033], [5.483, 10.14, 11.512], [3.327, 1.898, 11.324], [3.077, 8.784, 11.837], [8.778, 4.847, 6.261], [7.394, 1.689, 11.181], [7.301, 9.563, 6.8], [8.658, 9.953, 6.021], [2.604, 3.318, 11.166], [9.2, 6.132, 16.79], [10.303, 7.266, 7.186], [8.934, 3.783, 11.062], [10.142, 0.188, 8.117], [4.367, 7.405, 7.491], [8.021, 2.865, 10.142], [7.586, 9.566, 8.403], [0.325, 8.695, 6.532], [10.347, 1.604, 8.884], [0.586, 2.57, 6.257], [0.509, 3.034, 12.57], [6.732, 8.081, 6.398], [9.215, 9.72, 10.474], [4.587, 8.085, 9.921], [9.133, 9.733, 20.174], [5.633, 7.01, 20.373], [2.134, 8.485, 21.758], [7.725, 8.753, 17.606], [3.875, 2.089, 22.182], [0.38, 0.648, 20.652], [5.626, 4.481, 20.176], [0.38, 5.897, 20.659], [4.333, 8.2, 15.056], [5.636, 8.484, 21.763], [3.298, 2.712, 18.142], [2.267, 0.264, 16.255], [7.381, 0.646, 20.66], [2.484, 7.851, 17.301], [7.379, 2.086, 22.188], [7.41, 3.121, 18.266], [0.383, 9.78, 22.126], [2.131, 7.01, 20.371], [7.209, 7.507, 14.886], [9.014, 4.357, 17.864], [2.13, 1.761, 20.366], [6.928, 4.672, 13.25], [9.127, 3.233, 21.763], [1.955, 9.731, 17.921], [5.63, 0.336, 16.384], [5.409, 7.818, 17.509], [6.054, 4.091, 14.814], [6.708, 2.168, 14.552], [2.128, 3.232, 21.76], [7.386, 9.78, 22.136], [3.931, 5.448, 18.484], [2.72, 2.749, 15.323], [3.883, 7.34, 22.182], [5.849, 5.557, 16.39], [5.349, 2.987, 16.637], [5.677, 4.389, 18.124], [7.27, 1.897, 16.544], [4.05, 6.87, 16.322], [0.38, 2.086, 22.184], [3.881, 5.897, 20.657], [9.132, 7.011, 20.372], [3.808, 1.528, 16.69], [1.966, 4.171, 18.165], [9.13, 1.763, 20.37], [0.611, 6.944, 16.854], [10.583, 8.762, 17.416], [3.885, 9.783, 22.134], [0.384, 7.338, 22.187], [10.72, 3.359, 17.671], [9.181, 10.166, 17.943], [5.638, 9.731, 20.177], [5.631, 1.759, 20.374], [7.29, 5.69, 18.525], [9.134, 8.484, 21.76], [7.38, 5.896, 20.661], [0.542, 5.76, 18.556], [9.624, 5.602, 13.258], [3.88, 0.647, 20.656], [7.371, 4.529, 22.137], [2.137, 9.732, 20.173], [3.894, 10.594, 18.379], [5.627, 3.234, 21.762], [7.319, 0.54, 18.521], [0.453, 0.472, 18.576], [5.819, 9.665, 18.059], [9.122, 4.483, 20.179], [7.385, 7.336, 22.188], [2.128, 4.481, 20.177], [7.364, 6.999, 16.734], [0.373, 4.528, 22.133], [3.876, 4.532, 22.134], [8.052, 3.781, 15.971], [1.162, 1.098, 13.86], [2.291, 5.255, 16.414], [5.51, 7.843, 12.484], [0.633, 7.069, 14.935], [8.752, 3.135, 13.158], [7.703, 6.74, 12.419], [1.449, 4.727, 14.101], [1.53, 6.757, 12.558], [4.121, 4.934, 14.668], [6.147, 9.335, 14.106]]}, "notes_on_the_results": {"known_limit": "Where our DFT code holds a lanthanide's 4f shell in the core, it uses pslibrary's PAW files with an added f projector. That projector was set by agreement with VASP, so a repeat in VASP isn't wholly independent. "}, "run_times": ["melt and quench of 2 cells with the learned potential PET-MAD, 64 runs (154 atoms): 2,499 to 5,071 s each on 4 vCPUs (AMD EPYC, Intel Xeon).", "r²SCAN relaxation in our DFT code, 127 runs (154 atoms): 107 to 627 s each on 16 vCPUs (AMD EPYC, Intel Xeon).", "HSE06 single point in our DFT code, 4 runs (154 atoms): 523 to 857 s each on 16 vCPUs (AMD EPYC, Intel Xeon)."]}